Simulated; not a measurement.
{"series": "On α-AlF₃(01-12) with one added AlF₃ unit, GaL₃ hands one L to one Al atom, and leaves with one of the surface's halogen atoms", "what_changes": "the ligand L", "about": "These values are gathered from the members' own records, and the series may have further members that aren't given here. A pair of members is compared in the methods that have both. The methods disagree on it if two put it in opposite orders, each by more than any stated margin, and it's otherwise too close to tell if one is within that margin. Signs are counted likewise. A percentage is null where the mean size is within the margin. Agreement between methods doesn't show that they're right.", "quantities": [{"quantity": "the largest rise on the whole way from the reactants to the products, any desorption included, in eV", "methods_and_checks": ["A model of a step in thermal atomic layer etching. Materials and reagents are varied systematically, so this pair needn't be a known or workable etch. A star marks what is bound to the surface. Each gas is the one written molecule, though some would condense or form dimers, as those of Al and Ga do strongly. Plane-wave PAW DFT on slabs in the DFT code, with no zero-point terms. A learned potential proposed the structures, r²SCAN+rVV10 converged them, and any other method is a single point on those. This sort missed our check against the temperatures at which chlorosilanes begin to exchange Cl for F on fluoride powders, which tests only an order. Over 14 cases, the path's highest point over the free reagent in r²SCAN+rVV10 put 16 of 22 like pairs (73%) in the measured order, where the mark was 75% and chance gives 50%. No other reagent or sort of surface was tested. Si(CH₃)₄, which doesn't react, lay above SiCl₄ on 5 of the 5 fluorides that have both values, where the mark was 5 of 6. No single step's measured barrier was found. RPBE has no dispersion term, so can put a state that dispersion binds, as it does a large adsorbed molecule, far too high. The methods' agreement is therefore also counted without it. A search with twice the effort and another seed led DFT to a highest saddle or a product over 0.1 eV lower in 8 of 28 repeated cases (by up to 1.19 eV), and to another sort of outcome in 3. On bare oxides alone, it found a lower one in 4 of 7. "], "members": [{"member": "CH₃", "note": "F* + Ga(CH₃)₃ → CH₃* + GaF(CH₃)₂. Ga goes to a terminal F of the same Al atom. The barrier counts from a state in which one of the gas's ligands is also bonded to another metal atom than the reacting one, and so includes its release from there. In r²SCAN+rVV10 this path's own products lie 0.4 eV above the saddle. No path was converged up to one of its minima, so a higher saddle may lie there. Only a part of the step has a saddle, so this path may rise further. In r²SCAN+rVV10 it is the leaving molecule's desorption (with any later settling of the surface), after the exchange, from the most strongly bound state that a separate search found, into which no path was calculated. Along the path alone it's 1.99 eV. Its own record lists a doubt.", "r²SCAN+rVV10": 2.89, "HSE06-D3(BJ)": 2.72, "rev-vdW-DF2": 2.5, "RPBE": 1.57, "ωB97M-V": 2.82}, {"member": "Cl", "note": "F* + GaCl₃ → Cl* + GaFCl₂. Ga goes to a terminal F of the same Al atom. The Ga–F bond is already made at the path's start, and its forming may have a barrier. In r²SCAN+rVV10 this path's own products lie 0.6 eV above the saddle. No path was converged up to one of its minima, so a higher saddle may lie there. In r²SCAN+rVV10 another proposed path, which wasn't followed, has a saddle 0.6 eV lower. Its own record lists a doubt. It counts from the gas bound at another site.", "r²SCAN+rVV10": 2.69, "HSE06-D3(BJ)": 2.53, "rev-vdW-DF2": 2.22, "RPBE": 1.24, "ωB97M-V": 2.59}, {"member": "NMe₂", "note": "F* + Ga(NMe₂)₃ → NMe₂* + GaF(NMe₂)₂. NMe₂ is dimethylamide. Ga goes to a bridging F of the same Al atom. In r²SCAN+rVV10 this path's own products lie 1.5 eV above the saddle. No path was converged up to one of its minima, so a higher saddle may lie there. Its path ends far above the lowest product."}], "agreement": {"margin": 0.03, "all methods but RPBE": {"on_each_member's_sign": {"agree": 2, "disagree": 0}, "on_each_pair's_order": {"agree": 1, "disagree": 0}}, "all methods": {"on_each_member's_sign": {"agree": 2, "disagree": 0}, "on_each_pair's_order": {"agree": 1, "disagree": 0}}, "HSE06-D3(BJ) against r²SCAN+rVV10": {"on_each_member's_sign": {"agree": 2, "disagree": 0}, "on_each_pair's_order": {"agree": 1, "disagree": 0}, "mean_difference": -0.165, "mean_absolute_difference_as_percent_of_the_mean_size": 5.9, "mean_absolute_difference_in_changes_between_members_as_percent_of_their_mean_size": 5.0}, "rev-vdW-DF2 against r²SCAN+rVV10": {"on_each_member's_sign": {"agree": 2, "disagree": 0}, "on_each_pair's_order": {"agree": 1, "disagree": 0}, "mean_difference": -0.43, "mean_absolute_difference_as_percent_of_the_mean_size": 15.4, "mean_absolute_difference_in_changes_between_members_as_percent_of_their_mean_size": 40.0}, "ωB97M-V against r²SCAN+rVV10": {"on_each_member's_sign": {"agree": 2, "disagree": 0}, "on_each_pair's_order": {"agree": 1, "disagree": 0}, "mean_difference": -0.085, "mean_absolute_difference_as_percent_of_the_mean_size": 3.0, "mean_absolute_difference_in_changes_between_members_as_percent_of_their_mean_size": 15.0}, "RPBE against r²SCAN+rVV10": {"on_each_member's_sign": {"agree": 2, "disagree": 0}, "on_each_pair's_order": {"agree": 1, "disagree": 0}, "mean_difference": -1.39, "mean_absolute_difference_as_percent_of_the_mean_size": 49.6, "mean_absolute_difference_in_changes_between_members_as_percent_of_their_mean_size": 65.0}}}, {"quantity": "the adsorption energy, in eV", "methods_and_checks": ["A model of a step in thermal atomic layer etching. Materials and reagents are varied systematically, so this pair needn't be a known or workable etch. A star marks what is bound to the surface. Each gas is the one written molecule, though some would condense or form dimers, as those of Al and Ga do strongly. Plane-wave PAW DFT on slabs in the DFT code, with no zero-point terms. A learned potential proposed the structures, r²SCAN+rVV10 converged them, and any other method is a single point on those. This sort missed our check against the temperatures at which chlorosilanes begin to exchange Cl for F on fluoride powders, which tests only an order. Over 14 cases, the path's highest point over the free reagent in r²SCAN+rVV10 put 16 of 22 like pairs (73%) in the measured order, where the mark was 75% and chance gives 50%. No other reagent or sort of surface was tested. Si(CH₃)₄, which doesn't react, lay above SiCl₄ on 5 of the 5 fluorides that have both values, where the mark was 5 of 6. No single step's measured barrier was found. RPBE has no dispersion term, so can put a state that dispersion binds, as it does a large adsorbed molecule, far too high. The methods' agreement is therefore also counted without it. A search with twice the effort and another seed led DFT to a highest saddle or a product over 0.1 eV lower in 8 of 28 repeated cases (by up to 1.19 eV), and to another sort of outcome in 3. On bare oxides alone, it found a lower one in 4 of 7. "], "members": [{"member": "CH₃", "note": "F* + Ga(CH₃)₃ → CH₃* + GaF(CH₃)₂. The gas is bound as an adduct, by its Ga to the surface's F. Its own record lists a doubt.", "r²SCAN+rVV10": -1.47, "HSE06-D3(BJ)": -1.33, "rev-vdW-DF2": -1.17, "RPBE": -0.14, "ωB97M-V": -1.37}, {"member": "Cl", "note": "F* + GaCl₃ → Cl* + GaFCl₂. The gas is bound as an adduct, by its Ga to the surface's F. Its own record lists a doubt.", "r²SCAN+rVV10": -2.02, "HSE06-D3(BJ)": -1.88, "rev-vdW-DF2": -1.56, "RPBE": -0.42, "ωB97M-V": -1.94}, {"member": "NMe₂", "note": "F* + Ga(NMe₂)₃ → NMe₂* + GaF(NMe₂)₂. NMe₂ is dimethylamide. The gas is bound as an adduct, by its Ga to the surface's F. Its own record lists a doubt.", "r²SCAN+rVV10": -3.43, "HSE06-D3(BJ)": -3.07, "rev-vdW-DF2": -2.72, "RPBE": -0.26, "ωB97M-V": -3.39}], "agreement": {"margin": 0.03, "all methods but RPBE": {"on_each_member's_sign": {"agree": 3, "disagree": 0}, "on_each_pair's_order": {"agree": 3, "disagree": 0}}, "all methods": {"on_each_member's_sign": {"agree": 3, "disagree": 0}, "on_each_pair's_order": {"agree": 2, "disagree": 1}}, "HSE06-D3(BJ) against r²SCAN+rVV10": {"on_each_member's_sign": {"agree": 3, "disagree": 0}, "on_each_pair's_order": {"agree": 3, "disagree": 0}, "mean_difference": 0.213, "mean_absolute_difference_as_percent_of_the_mean_size": 9.2, "mean_absolute_difference_in_changes_between_members_as_percent_of_their_mean_size": 11.2}, "rev-vdW-DF2 against r²SCAN+rVV10": {"on_each_member's_sign": {"agree": 3, "disagree": 0}, "on_each_pair's_order": {"agree": 3, "disagree": 0}, "mean_difference": 0.49, "mean_absolute_difference_as_percent_of_the_mean_size": 21.2, "mean_absolute_difference_in_changes_between_members_as_percent_of_their_mean_size": 20.9}, "ωB97M-V against r²SCAN+rVV10": {"on_each_member's_sign": {"agree": 3, "disagree": 0}, "on_each_pair's_order": {"agree": 3, "disagree": 0}, "mean_difference": 0.0733, "mean_absolute_difference_as_percent_of_the_mean_size": 3.2, "mean_absolute_difference_in_changes_between_members_as_percent_of_their_mean_size": 3.1}, "RPBE against r²SCAN+rVV10": {"on_each_member's_sign": {"agree": 3, "disagree": 0}, "on_each_pair's_order": {"agree": 2, "disagree": 1}, "mean_difference": 2.03, "mean_absolute_difference_as_percent_of_the_mean_size": 88.2, "mean_absolute_difference_in_changes_between_members_as_percent_of_their_mean_size": 93.9}}}, {"quantity": "the reaction energy, in eV", "methods_and_checks": ["A model of a step in thermal atomic layer etching. Materials and reagents are varied systematically, so this pair needn't be a known or workable etch. A star marks what is bound to the surface. Each gas is the one written molecule, though some would condense or form dimers, as those of Al and Ga do strongly. Plane-wave PAW DFT on slabs in the DFT code, with no zero-point terms. A learned potential proposed the structures, r²SCAN+rVV10 converged them, and any other method is a single point on those. This sort missed our check against the temperatures at which chlorosilanes begin to exchange Cl for F on fluoride powders, which tests only an order. Over 14 cases, the path's highest point over the free reagent in r²SCAN+rVV10 put 16 of 22 like pairs (73%) in the measured order, where the mark was 75% and chance gives 50%. No other reagent or sort of surface was tested. Si(CH₃)₄, which doesn't react, lay above SiCl₄ on 5 of the 5 fluorides that have both values, where the mark was 5 of 6. No single step's measured barrier was found. RPBE has no dispersion term, so can put a state that dispersion binds, as it does a large adsorbed molecule, far too high. The methods' agreement is therefore also counted without it. A search with twice the effort and another seed led DFT to a highest saddle or a product over 0.1 eV lower in 8 of 28 repeated cases (by up to 1.19 eV), and to another sort of outcome in 3. On bare oxides alone, it found a lower one in 4 of 7. "], "members": [{"member": "CH₃", "note": "F* + Ga(CH₃)₃ → CH₃* + GaF(CH₃)₂. Its own record lists a doubt.", "r²SCAN+rVV10": 0.46, "HSE06-D3(BJ)": 0.43, "rev-vdW-DF2": 0.37, "RPBE": 0.35, "ωB97M-V": 0.44}, {"member": "Cl", "note": "F* + GaCl₃ → Cl* + GaFCl₂. Its own record lists a doubt.", "r²SCAN+rVV10": 0.66, "HSE06-D3(BJ)": 0.65, "rev-vdW-DF2": 0.66, "RPBE": 0.63, "ωB97M-V": 0.65}, {"member": "NMe₂", "note": "F* + Ga(NMe₂)₃ → NMe₂* + GaF(NMe₂)₂. NMe₂ is dimethylamide. The surface after is in the lowest form that was found with the ligand on that atom, and not the path's own. Its own record lists a doubt.", "r²SCAN+rVV10": -0.37, "rev-vdW-DF2": -0.37, "RPBE": 0.02, "HSE06-D3(BJ)": -0.37, "ωB97M-V": -0.42}], "agreement": {"margin": 0.03, "all methods but RPBE": {"on_each_member's_sign": {"agree": 3, "disagree": 0}, "on_each_pair's_order": {"agree": 3, "disagree": 0}}, "all methods": {"on_each_member's_sign": {"agree": 2, "disagree": 0, "too_close_to_tell": 1}, "on_each_pair's_order": {"agree": 3, "disagree": 0}}, "HSE06-D3(BJ) against r²SCAN+rVV10": {"on_each_member's_sign": {"agree": 3, "disagree": 0}, "on_each_pair's_order": {"agree": 3, "disagree": 0}, "mean_difference": -0.0133, "mean_absolute_difference_as_percent_of_the_mean_size": 2.7, "mean_absolute_difference_in_changes_between_members_as_percent_of_their_mean_size": 2.9}, "rev-vdW-DF2 against r²SCAN+rVV10": {"on_each_member's_sign": {"agree": 3, "disagree": 0}, "on_each_pair's_order": {"agree": 3, "disagree": 0}, "mean_difference": -0.03, "mean_absolute_difference_as_percent_of_the_mean_size": 6.0, "mean_absolute_difference_in_changes_between_members_as_percent_of_their_mean_size": 8.7}, "ωB97M-V against r²SCAN+rVV10": {"on_each_member's_sign": {"agree": 3, "disagree": 0}, "on_each_pair's_order": {"agree": 3, "disagree": 0}, "mean_difference": -0.0267, "mean_absolute_difference_as_percent_of_the_mean_size": 5.4, "mean_absolute_difference_in_changes_between_members_as_percent_of_their_mean_size": 3.9}, "RPBE against r²SCAN+rVV10": {"on_each_member's_sign": {"agree": 2, "disagree": 0, "too_close_to_tell": 1}, "on_each_pair's_order": {"agree": 3, "disagree": 0}, "mean_difference": 0.0833, "mean_absolute_difference_as_percent_of_the_mean_size": 35.6, "mean_absolute_difference_in_changes_between_members_as_percent_of_their_mean_size": 48.5}}}]}